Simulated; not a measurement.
{"formula": "C25H32F6NO2PRu", "space_group": "P1", "property": "band gap", "method": {"name": "HSE06, without phonons or spin–orbit coupling, but for the values that name the coupling", "program": "dft", "known_error": "In our tests on crystals of molecules or rare-gas atoms, HSE06's gap was 2 to 4.6 eV narrower than our G₀W₀'s and 3.8 narrower than one measured band gap, though 0.3 above one edge of absorption."}, "notes": ["If this gap lies between the filled and the empty d levels of Ru, excitations within that shell can absorb light far below it.", "Coordinates of k are in the reciprocal axes of the conventional cell."], "values": {"band_gap_eV": 4.22, "gap_type": "indirect", "valence_top_at": "zone-boundary point k = (0.5, 0.5, 0)", "conduction_bottom_at": "zone-boundary point k = (0.5, 0, 0)", "least_direct_gap_eV": 4.33, "least_direct_gap_at": "zone-boundary point k = (0.5, 0, 0)", "band_gap_with_spin_orbit_eV": 4.21}, "structure": {"cell": {"a": 8.155, "b": 8.165, "c": 9.396, "alpha": 75.14, "beta": 84.36, "gamma": 80.95}, "sites": [["N", "1a", 0.0071, -0.0007, 0.0002], ["H", "1a", 0.0358, 0.9293, 0.2991], ["H", "1a", 0.0882, 0.5946, 0.208], ["H", "1a", 0.1359, 0.4316, 0.873], ["H", "1a", 0.1692, 0.1629, 0.0164], ["H", "1a", 0.1386, 0.4402, 0.6092], ["H", "1a", 0.1898, 0.0643, 0.2844], ["H", "1a", 0.2303, 0.8859, 0.2054], ["H", "1a", 0.2417, 0.656, 0.9534], ["H", "1a", 0.2533, 0.6767, 0.4227], ["H", "1a", 0.3597, 0.9028, 0.4999], ["H", "1a", 0.3645, 0.1188, 0.5683], ["H", "1a", 0.4142, 0.7813, 1.0054], ["H", "1a", 0.4908, 0.3326, 0.6445], ["H", "1a", 0.5296, 0.0049, 0.0842], ["H", "1a", 0.5734, 0.2785, 0.9062], ["H", "1a", 0.611, 0.7076, 0.3672], ["H", "1a", 0.6615, 0.5321, 0.8602], ["H", "1a", 0.6527, 0.7122, 0.179], ["H", "1a", 0.6301, 0.5837, 0.6688], ["H", "1a", 0.723, 0.8677, 0.2522], ["H", "1a", 0.7359, 0.879, 0.4994], ["H", "1a", 0.8065, 0.1915, 0.4281], ["H", "1a", 0.8241, 0.4738, 0.7362], ["H", "1a", 0.8269, 0.1866, 0.1798], ["H", "1a", 0.8423, 0.4827, 0.3324], ["H", "1a", 0.8718, 0.7148, 0.9558], ["H", "1a", 0.8846, 0.3236, 0.01], ["H", "1a", 0.9179, 0.6347, 0.4056], ["H", "1a", 0.8605, 0.2812, 0.5681], ["H", "1a", 1.016, 0.167, 0.4754], ["H", "1a", 0.9791, 0.3228, 0.1716], ["H", "1a", 0.9811, 0.8805, 0.0548], ["Ru", "1a", 0.6363, 0.9721, 0.7761], ["C", "1a", 0.0681, 0.1027, 0.0844], ["C", "1a", 0.1351, 0.9882, 0.2266], ["C", "1a", 0.1845, 0.5355, 0.7919], ["C", "1a", 0.1849, 0.5411, 0.6428], ["C", "1a", 0.2457, 0.6623, 0.8367], ["C", "1a", 0.2482, 0.6742, 0.5387], ["C", "1a", 0.3076, 0.7981, 0.7331], ["C", "1a", 0.3086, 0.8019, 0.583], ["C", "1a", 0.3712, 0.9332, 0.7818], ["C", "1a", 0.3957, 0.0925, 0.6818], ["C", "1a", 0.421, 0.9042, 0.9284], ["C", "1a", 0.4671, 0.2171, 0.7258], ["C", "1a", 0.4895, 0.0304, 0.9733], ["C", "1a", 0.5141, 0.1866, 0.872], ["C", "1a", 0.7035, 0.7337, 0.275], ["C", "1a", 0.7208, 0.573, 0.75], ["C", "1a", 0.7837, 0.7388, 0.7328], ["C", "1a", 0.7865, 0.8753, 0.6025], ["C", "1a", 0.8552, 0.7907, 0.8442], ["C", "1a", 0.861, 0.0105, 0.63], ["C", "1a", 0.8645, 0.6159, 0.309], ["C", "1a", 0.8864, 0.1722, 0.5191], ["C", "1a", 0.9039, 0.9572, 0.7818], ["C", "1a", 0.9312, 0.2424, 0.1132], ["C", "1a", 0.98, 0.0643, 0.8565], ["P", "1a", 0.4157, 0.3726, 0.2481], ["O", "1a", 0.0158, 0.2057, 0.7876], ["O", "1a", 0.9783, 0.6523, 0.1824], ["F", "1a", 0.2584, 0.3272, 0.364], ["F", "1a", 0.316, 0.3425, 0.1191], ["F", "1a", 0.3308, 0.5741, 0.2097], ["F", "1a", 0.4971, 0.1738, 0.2868], ["F", "1a", 0.5125, 0.4054, 0.3774], ["F", "1a", 0.5683, 0.4238, 0.131]], "relaxed_in": "r²SCAN+rVV10", "starting_structure": "a measured one from the Crystallography Open Database"}, "ground_state": {"method": "r²SCAN+rVV10", "program": "dft", "energy_above_hull_meV_per_atom": 112, "band_gap_eV": 3.49, "magnetic_order": "none"}, "notes_on_the_results": {"notes": ["The gap with spin–orbit coupling is HSE06's, less the 0.01 eV that the coupling takes from the gap in r²SCAN on this structure.", "The remaining notes are on the crystal's structure and ground state.", "Its volume ends 7% smaller than in the measured structure from which it began. The calculation leaves out thermal and zero-point expansion."]}, "run_times": {"this_property": ["HSE06 single point with band energies (68 atoms, 12 k-points, bands at 7 k-points): 64 s on 16 vCPUs (AMD EPYC).", "r²SCAN single point, 2 runs (68 atoms): 11 s (18 k-points) and 35 s (75 k-points) on 16 vCPUs (AMD EPYC).", "r²SCAN single point with band energies, 3 runs (68 atoms, 18 k-points): from 21 s (bands at 15 k-points) to 48 s (bands at 97 k-points) on 16 vCPUs (AMD EPYC), summing to 1.7 min.", "r²SCAN+SOC single point with band energies (68 atoms, 18 k-points, with a search for the band edges over many further k-points): 2.4 min on 16 vCPUs (AMD EPYC).", "Together these used 94 vCPU-minutes.", "Of these, the runs added for a study of the band edges with spin–orbit coupling (methods run: r²SCAN, r²SCAN+SOC) used 77 vCPU-minutes.", "A calculation may also rest on runs that weren't added for it."]}}